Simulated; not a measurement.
{"formula": "TiTaCo2Ir2Zn2", "space_group": "P-4m2", "property": "magnetic ground state among collinear orders", "method": {"name": "r²SCAN", "program": "dft", "known_error": "On metals of V to Ni other than oxides and halides in our tests, it told rightly whether a magnet has a net moment or is an antiferromagnet in 82 of 96, made strong magnets' net moments 14% too large on average, and gave moments to 13 of 22 that have no magnetic order. Its competing phases and elements may have used any of our builds. Put on one zero, their energies agreed within 0.13 meV per atom in nine of ten, but about one magnetic run in fifty ended in another state."}, "notes": ["The moments are spins alone, and a site's is that within a sphere whose radius is about 0.4 of its atom's shortest bond.", "The values with spin–orbit coupling rest on a further run, with no atom moved and the spins started along c. All the others leave it out.", "r²SCAN puts the magnetic metals Cr, Fe and Co too low in energy beside many of their compounds, so one that has been made can seem unstable, most of all where that element is among its competing phases.", "Plain r²SCAN's moments in the antiferromagnetic metals that we tested were about right where the measured ones are large, but 1 to 2 μB too high where those are about 2 μB or less. Plain r²SCAN also gives moments, small or large, to many metals that have no magnetic order."], "caution": "Some of these results are doubtful; see the notes after them.", "values": {"magnetic_order": "antiferromagnetic", "kind_of_order_is_decided_in_this_method": true, "net_moment_μB_per_formula_unit": 0.0, "site_moments_μB": {"Co": [1.36, -1.36], "Ir": [0.12, -0.12]}, "with_spin_orbit": {"sizes_of_spin_moments_μB": {"Co": 1.36}}, "without_it_on_the_same_k_points": {"sizes_of_spin_moments_μB": {"Co": 1.35}}, "list_of_orders": [{"order": "the ground state's order (spins opposed in half of the Co–Co pairs at 4.23 Å, all at 4.26 Å, half at 4.30 Å and none at 6.05 Å)", "energy_meV_per_magnetic_atom": -55}, {"order": "spins opposed in all of the Co–Co pairs at 4.23 Å, none at 4.26 Å, all at 4.30 Å and none at 6.05 Å", "energy_meV_per_magnetic_atom": -51}, {"order": "spins opposed in half of the Co–Co pairs at 4.23 Å, all at 4.26 Å, half at 4.30 Å and all at 6.05 Å", "energy_meV_per_magnetic_atom": -17.5}, {"order": "parallel spins", "energy_meV_per_magnetic_atom": 0}]}, "structure": {"cell": {"a": 4.266, "c": 6.027}, "sites": [["Ti", "1a", 0, 0, 0], ["Ta", "1c", 0.5, 0.5, 0.5], ["Co", "2g", 0, 0.5, 0.2464], ["Ir", "2g", 0, 0.5, 0.752], ["Zn", "1b", 0.5, 0.5, 0], ["Zn", "1d", 0, 0, 0.5]], "relaxed_in": "r²SCAN", "starting_structure": "a calculated one from the Open Quantum Materials Database"}, "ground_state": {"method": "r²SCAN", "program": "dft", "energy_above_hull_meV_per_atom": 2}, "notes_on_the_results": {"notes": ["By their coarse meshes of k-points, the list's energies can be several meV off.", "Spins are opposed in half of the Co–Co pairs at 4.23 Å and in all at 4.27 Å. The spins form alternating (110) layers, 3.0 Å apart.", "This is the lowest state found from nine collinear starts. The list's distances and energies, per Co, are from rougher runs with fewer k-points, on the structure relaxed from parallel spins. With the two compared states relaxed and with the full k-points, this state lies 55 meV per Co below parallel spins. The list leaves out further states, from +6.1 up."]}}